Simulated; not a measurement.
{"formula": "Mn2Ir5AlB2", "space_group": "P4/mbm", "property": "altermagnetism and spin splitting", "method": {"name": "r²SCAN", "program": "dft", "known_error": "Its classing of a given order agreed with a second analysis for all 137 antiferromagnets in our tests, so it is as sure as the calculated order and structure."}, "notes": ["The values leave out spin–orbit coupling.", "The remaining notes are on the crystal's structure and ground state.", "r²SCAN can give a metal moments that are too large, or that the real one lacks, and can choose the wrong order."], "structure": {"cell": {"a": 9.348, "c": 2.899}, "sites": [["Mn", "4g", 0.1772, 0.6772, 0], ["Ir", "2c", 0, 0.5, 0.5], ["Ir", "8j", 0.0709, 0.2132, 0.5], ["Al", "2a", 0, 0, 0], ["B", "4g", 0.3736, 0.8736, 0]], "relaxed_in": "r²SCAN", "starting_structure": "a calculated one from the Alexandria database"}, "values": {"is_altermagnet": false, "largest_spin_moment_within_a_sphere_μB": 4.02, "best_other_order_less_best_altermagnet_meV_per_magnetic_atom": -59}, "ground_state": {"method": "r²SCAN", "program": "dft", "energy_above_hull_meV_per_atom": 0, "magnetic_order": "antiferromagnetic"}, "notes_on_the_results": {"notes": ["In the calculated order, spins are opposed in all of the Mn–Mn pairs at 2.90 Å. The real crystal's pattern can be another.", "It isn't an altermagnet, since a translation takes one spin's atoms to the other's, which makes the two spins' bands the same at every k-point. Of the orders that were searched, the best altermagnet lies 59 meV per Mn higher. That compares the best order of each sort on the structure and k-points of the search's rougher runs, and so leaves out what each gains by relaxing."]}}